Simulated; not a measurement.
{"formula": "BaAg2SnF8", "space_group": "P2/m", "property": "infrared spectrum", "method": {"name": "r²SCAN, from the harmonic vibrations at Γ and the Born charges", "program": "dft", "known_error": "In our tests of r²SCAN on 200 measured infrared and Raman lines of 41 crystals, half of the frequencies were within 1.6% and nine in ten within 7%, soft ones worst, but no intensity was compared with a measurement."}, "notes": ["By symmetry, the optical modes are 8Ag + 7Bg, seen in Raman spectra alone; and 7Au + 11Bu, seen in infrared spectra alone.", "Only a few kinds of bond are examined in naming a mode's motion, so it may also stretch others.", "The lines are at their harmonic, transverse frequencies. Stability away from Γ wasn't calculated. Intensities are areas, averaged over directions and for a mole of the formula as it's written. A relative one has the largest as 100, and is null where symmetry forbids the line. Brackets give the direction of the field that is absorbed. Only the main shares of the kinetic energy are given.", "The values leave out spin–orbit coupling.", "The remaining notes are on the crystal's structure and ground state.", "r²SCAN puts Cu's and Ag's filled d levels too high, so such a compound's gap is typically 1 to 2 eV too narrow, and can close."], "caution": "Some of these results are doubtful; see the notes after them.", "structure": {"cell": {"a": 4.48, "b": 7.812, "c": 5.542, "beta": 97.31}, "sites": [["Ag", "2i", 0, 0.2487, 0], ["Ba", "1g", 0.5, 0, 0.5], ["Sn", "1h", 0.5, 0.5, 0.5], ["F", "2m", 0.0308, 0, 0.7558], ["F", "2n", 0.1166, 0.5, 0.2816], ["F", "4o", 0.3897, 0.3091, 0.7092]], "relaxed_in": "r²SCAN", "starting_structure": "a calculated one from the Alexandria database"}, "values": {"infrared_active_lines": 18, "strongest_line_cm-1": 547, "its_intensity_km_per_mol": 299, "total_intensity_km_per_mol": 2307, "highest_polar_longitudinal_frequency_cm-1": 580, "lines": [{"frequency_cm-1": 42, "symmetry": "Bg", "relative_intensity": null, "raman_active": true, "kinetic_energy": "Ag 98%"}, {"frequency_cm-1": 45, "symmetry": "Bu (⊥ b)", "relative_intensity": 13, "raman_active": false, "kinetic_energy": "F 40%, Ba 27%, Sn 26%", "motion": "shifts SnF₆ groups"}, {"frequency_cm-1": 57, "symmetry": "Bu (⊥ b)", "relative_intensity": 5, "raman_active": false, "kinetic_energy": "Ag 54%, Ba 34%"}, {"frequency_cm-1": 67, "symmetry": "Bg", "relative_intensity": null, "raman_active": true, "kinetic_energy": "Ag 81%, F 19%"}, {"frequency_cm-1": 75, "symmetry": "Bu (⊥ b)", "relative_intensity": 7, "raman_active": false, "kinetic_energy": "Ba 39%, Sn 31%, F 25%"}, {"frequency_cm-1": 84, "symmetry": "Au (∥ b)", "relative_intensity": 0, "raman_active": false, "kinetic_energy": "Ag 52%, Ba 33%"}, {"frequency_cm-1": 94, "symmetry": "Ag", "relative_intensity": null, "raman_active": true, "kinetic_energy": "F 79%, Ag 21%", "motion": "turns SnF₆ groups"}, {"frequency_cm-1": 101, "symmetry": "Bg", "relative_intensity": null, "raman_active": true, "kinetic_energy": "F 91%", "motion": "turns SnF₆ groups"}, {"frequency_cm-1": 104, "symmetry": "Bu (⊥ b)", "relative_intensity": 1, "raman_active": false, "kinetic_energy": "Ag 45%, Ba 28%, F 18%"}, {"frequency_cm-1": 123, "symmetry": "Ag", "relative_intensity": null, "raman_active": true, "kinetic_energy": "Ag 76%, F 24%"}, {"frequency_cm-1": 127, "symmetry": "Bu (⊥ b)", "relative_intensity": 12, "raman_active": false, "kinetic_energy": "F 79%", "motion": "bends SnF₆ groups"}, {"frequency_cm-1": 142, "symmetry": "Au (∥ b)", "relative_intensity": 41, "raman_active": false, "kinetic_energy": "Ba 42%, F 29%, Sn 24%"}, {"frequency_cm-1": 159, "symmetry": "Bg", "relative_intensity": null, "raman_active": true, "kinetic_energy": "F 95%"}, {"frequency_cm-1": 162, "symmetry": "Bu (⊥ b)", "relative_intensity": 70, "raman_active": false, "kinetic_energy": "F 81%"}, {"frequency_cm-1": 167, "symmetry": "Au (∥ b)", "relative_intensity": 4, "raman_active": false, "kinetic_energy": "F 99%", "motion": "bends SnF₆ groups"}, {"frequency_cm-1": 192, "symmetry": "Bg", "relative_intensity": null, "raman_active": true, "kinetic_energy": "F 95%", "motion": "turns SnF₆ groups"}, {"frequency_cm-1": 198, "symmetry": "Ag", "relative_intensity": null, "raman_active": true, "kinetic_energy": "F 100%"}, {"frequency_cm-1": 201, "symmetry": "Bu (⊥ b)", "relative_intensity": 82, "raman_active": false, "kinetic_energy": "F 83%, Ba 16%"}, {"frequency_cm-1": 223, "symmetry": "Bu (⊥ b)", "relative_intensity": 67, "raman_active": false, "kinetic_energy": "F 83%", "motion": "bends SnF₆ groups"}, {"frequency_cm-1": 238, "symmetry": "Bg", "relative_intensity": null, "raman_active": true, "kinetic_energy": "F 99%", "motion": "bends SnF₆ groups"}, {"frequency_cm-1": 241, "symmetry": "Au (∥ b)", "relative_intensity": 74, "raman_active": false, "kinetic_energy": "F 84%"}, {"frequency_cm-1": 248, "symmetry": "Bu (⊥ b)", "relative_intensity": 49, "raman_active": false, "kinetic_energy": "F 68%, Sn 31%", "motion": "bends SnF₆ groups"}, {"frequency_cm-1": 258, "symmetry": "Au (∥ b)", "relative_intensity": 68, "raman_active": false, "kinetic_energy": "F 88%", "motion": "bends SnF₆ groups"}, {"frequency_cm-1": 274, "symmetry": "Ag", "relative_intensity": null, "raman_active": true, "kinetic_energy": "F 100%", "motion": "bends SnF₆ groups"}, {"frequency_cm-1": 287, "symmetry": "Ag", "relative_intensity": null, "raman_active": true, "kinetic_energy": "F 100%", "motion": "bends SnF₆ groups"}, {"frequency_cm-1": 290, "symmetry": "Au (∥ b)", "relative_intensity": 0, "raman_active": false, "kinetic_energy": "F 90%", "motion": "bends SnF₆ groups"}, {"frequency_cm-1": 333, "symmetry": "Ag", "relative_intensity": null, "raman_active": true, "kinetic_energy": "F 98%"}, {"frequency_cm-1": 439, "symmetry": "Bg", "relative_intensity": null, "raman_active": true, "kinetic_energy": "F 100%", "motion": "stretches Sn–F antisymmetrically"}, {"frequency_cm-1": 457, "symmetry": "Ag", "relative_intensity": null, "raman_active": true, "kinetic_energy": "F 100%", "motion": "stretches Sn–F antisymmetrically"}, {"frequency_cm-1": 491, "symmetry": "Bu (⊥ b)", "relative_intensity": 83, "raman_active": false, "kinetic_energy": "F 83%, Sn 17%", "motion": "stretches Sn–F antisymmetrically"}, {"frequency_cm-1": 540, "symmetry": "Au (∥ b)", "relative_intensity": 94, "raman_active": false, "kinetic_energy": "F 78%, Sn 22%", "motion": "stretches Sn–F antisymmetrically"}, {"frequency_cm-1": 547, "symmetry": "Bu (⊥ b)", "relative_intensity": 100, "raman_active": false, "kinetic_energy": "F 80%, Sn 20%", "motion": "stretches Sn–F antisymmetrically"}, {"frequency_cm-1": 553, "symmetry": "Ag", "relative_intensity": null, "raman_active": true, "kinetic_energy": "F 100%", "motion": "stretches Sn–F symmetrically"}]}, "ground_state": {"method": "r²SCAN", "program": "dft", "energy_above_hull_meV_per_atom": 73, "magnetic_order": "none"}, "notes_on_the_results": {"notes": ["The second strongest line, at 540 cm⁻¹, is 94% as strong as the strongest, so a small error could make them change places.", "The Born charges, as means over directions and each element's atoms, are 1.32 for Ag, 2.68 for Ba, 3.82 for Sn and −1.14 for F. A line's dipole needn't follow from the mean Born charges, since their principal values run from 0.96 to 1.55 for Ag and from −1.51 to −0.78 for F."]}, "run_times": {"this_property": ["r²SCAN DFPT Γ-point phonons, permittivity and Born charges with their ground state (12 atoms, 84 k-points, further k-points of its own for the field's response): 1.7 min on 16 vCPUs (Intel Xeon)."]}}